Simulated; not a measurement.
{"formula": "K2BeTe2", "space_group": "Ibam", "property": "relaxed structure and formation energy", "method": {"name": "r²SCAN+rVV10", "program": "dft"}, "notes": ["A learned potential took the relaxation's first steps, and DFT finished it. No distortion of lower symmetry was looked for, except any that an order of spins or orbitals brings, so the crystal may be unstable against one.", "The values with spin–orbit coupling rest on a further run, with no atom moved. All the others leave it out.", "The hull is built from a list of measured and predicted phases of these elements, in the same method. Most of those were relaxed by a learned potential and then loosely by DFT, which in a few left the potential's cell as it was.", "The formation energy is relative to bcc K, hcp Be and trigonal Te.", "Our list of phases has no other structure of this formula, so none was compared.", "The gap in r²SCAN+rVV10 is typically 20 to 30% too narrow, by our tests.", "With spin–orbit coupling a gap in r²SCAN+rVV10 is usually too narrow, so it needn't be nearer the real one than the gap without."], "values": {"formation_energy_eV_per_atom": -0.966, "energy_above_hull_meV_per_atom": 0, "cohesive_energy_eV_per_atom": 3.11, "band_gap_eV": 2.87, "gap_is_direct": false, "least_direct_gap_eV": 2.99, "density_g_per_cm3": 3.52, "volume_Å3_per_atom": 32.32, "magnetic_order": "none", "formation_energy_with_spin_orbit_eV_per_atom": -0.959, "band_gap_with_spin_orbit_eV": 2.71, "least_direct_gap_with_spin_orbit_eV": 2.9, "dimensions_of_bonding": 3, "is_polar": false, "nearest_neighbours_Å": {"Be–Te": 2.51, "K–Be": 3.44}, "neighbours": {"K": "2 Be at 3.44 Å, 6 Te at 3.50 to 3.63 Å and 2 K at 4.16 Å [KTe₆ octahedron, angles 64 to 105°]", "Be": "4 Te at 2.51 Å, 2 Be at 3.30 Å and 4 K at 3.44 Å [BeTe₄ tetrahedron, angles 98 to 118°]", "Te": "2 Be at 2.51 Å (82° apart) and 6 K at 3.50 to 3.63 Å"}, "lowest_mixture_of_other_formulas": [{"formula": "K2Te", "space_group": "Fm-3m", "share_of_atoms": 0.6, "formation_energy_eV_per_atom": -1.205, "structure_is_from": "the Materials Project"}, {"formula": "BeTe", "space_group": "F-43m", "share_of_atoms": 0.4, "formation_energy_eV_per_atom": -0.461, "structure_is_from": "the Materials Project"}], "energy_above_that_mixture_meV_per_atom": -59}, "structure": {"cell": {"a": 7.119, "b": 13.76, "c": 6.598}, "sites": [["K", "8j", 0.1781, 0.3574, 0], ["Be", "4a", 0, 0, 0.25], ["Te", "8j", 0.1811, 0.1011, 0]], "relaxed_in": "r²SCAN+rVV10", "before_relaxation": {"source": "a calculated one, made by putting other elements into a structure from the Materials Project or the Crystallography Open Database and relaxing it with the learned potential PET-OMat", "space_group": "Ibam", "cell": {"a": 7.202, "b": 13.926, "c": 6.707}, "sites": [["K", "8j", 0.1779, 0.3582, 0], ["Be", "4a", 0, 0, 0.25], ["Te", "8j", 0.1773, 0.0999, 0]]}}, "notes_on_the_results": {"notes": ["Through its 4 Te, Be shares edges with 2 Be. That count leaves out K.", "The relaxed crystal is itself among the listed phases, one built by analogy with a form of K₂ZnTe₂.", "No moments survive from a start with parallel spins.", "The band gap is indirect, from the zone-boundary point k = (0, 1, 0) to a point near k = (0, 1, 0.3). At their nearest, the two edges' k-points lie 0.28 Å⁻¹ apart. The least direct gap lies at a point near k = (0, 1, 0.32). Here k is in the reciprocal axes of the conventional cell."], "on_the_method": {"known_error": "On compounds with a large volume per atom in our tests, it missed measured formation enthalpies by 0.06 eV per atom and volumes by 1.7% on average. Its competing phases and elements may have used any of our builds. Put on one zero, their energies agreed within 0.13 meV per atom in nine of ten, but about one magnetic run in fifty ended in another state."}}, "run_times": {"relaxation_and_ground_state": ["The learned potential PET-MAD, first guess at the structure, which DFT may not use (10 atoms): 12 s on 4 vCPUs (AMD EPYC).", "r²SCAN+rVV10 single point, 3 runs (10 atoms): from 6 s (16 k-points) to 13 s (128 k-points) on 4 vCPUs (Intel Xeon), summing to 31 s.", "r²SCAN+rVV10 relaxation (10 atoms, 32 k-points, 4 steps): 8 s on 4 vCPUs (AMD EPYC).", "r²SCAN+rVV10 single point with band energies (10 atoms, 32 k-points, bands at 61 k-points): 7 s on 16 vCPUs (AMD EPYC).", "r²SCAN+rVV10 single point with band energies, 2 runs (10 atoms, 32 k-points): 13 s (bands at 30 k-points) and 17 s (bands at 24 k-points) on 4 vCPUs (Intel Xeon).", "r²SCAN+rVV10+SOC single point with band energies, 2 runs (10 atoms, 16 k-points): 9 s (bands at 13 k-points) and 11 s (with a search for the band edges over many further k-points) on 16 vCPUs.", "Together these used 13 vCPU-minutes."]}}